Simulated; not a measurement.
{"formula": "Mn6O5F7", "space_group": "P1", "property": "Bader charges", "method": {"name": "r²SCAN+U (U = 1.7 eV on Mn), with Bader's analysis of the density", "program": "our DFT code", "known_error": "In our tests on over 100 crystals, our DFT code's and VASP's mean charges of an element differed by 0.01 e in the median, and by about 0.3 e at most, in perchlorates, where our DFT code's match a calculation with all the electrons."}, "notes": ["Sites are numbered by element in the order of the structure's list, and are given only where an element's atoms differ by 0.05 e or more.", "A Bader charge is not an oxidation state: in a salt it's usually smaller, and in an alloy it also counts how the atoms share the space.", "Our own script averages the atoms' charges, and gives any maximum of the density on a bond between two like atoms of a non-metal or metalloid to those atoms.", "The remaining notes are on the crystal's structure and ground state.", "In our tests on five chlorides and bromides, the gap in r²SCAN with a U was up to 1.5 eV too narrow. We have tested no fluoride, whose gap may be several eV too narrow.", "r²SCAN+U can choose the wrong magnetic order, or give one to a crystal that really has none."], "caution": "The crystal's structure or ground state is in some doubt; see the notes after the results.", "structure": {"cell": {"a": 4.698, "b": 5.669, "c": 7.814, "alpha": 84.42, "beta": 87.02, "gamma": 84.17}, "sites": [["Mn", "1a", 0, 0, 0], ["Mn", "1a", -0.003, 0.3452, 0.6641], ["Mn", "1a", 0.4819, 0.1805, 0.3456], ["Mn", "1a", 0.5199, 0.8401, 0.6408], ["Mn", "1a", 0.5419, 0.5403, 0.0088], ["Mn", "1a", 0.9999, 0.6743, 0.3196], ["O", "1a", 0.2918, 0.1316, 0.5642], ["O", "1a", 0.3013, 0.4669, 0.2355], ["O", "1a", 0.7083, 0.8893, 0.4254], ["O", "1a", 0.7169, 0.5586, 0.7547], ["O", "1a", 0.8382, 0.737, 0.0967], ["F", "1a", 0.1774, 0.2818, 0.8982], ["F", "1a", 0.1922, 0.6332, 0.5436], ["F", "1a", 0.2402, 0.9694, 0.2015], ["F", "1a", 0.2944, 0.8066, 0.8599], ["F", "1a", 0.7204, 0.2168, 0.1278], ["F", "1a", 0.7814, 0.0594, 0.7841], ["F", "1a", 0.7995, 0.3802, 0.4441]], "relaxed_in": "r²SCAN+U (U = 1.7 eV on Mn)", "starting_structure": "a calculated one from the Materials Project"}, "values": {"mean_charges_e": {"Mn": 1.87, "O": -1.16, "F": -0.78}, "charges_of_unlike_sites_e": {"Mn1": 1.93, "Mn2": 1.93, "Mn3": 1.9, "Mn4": 1.89, "Mn5": 1.68, "Mn6": 1.9}, "mean_basin_volumes_Å3": {"Mn": 8.4, "O": 13.5, "F": 12.5}}, "ground_state": {"method": "r²SCAN+U", "program": "our DFT code", "energy_above_hull_meV_per_atom": 53, "magnetic_order": "antiferromagnetic"}, "notes_on_the_results": {"notes": ["The remaining notes are on the crystal's structure and ground state.", "Another structure of this formula, one from the Materials Project in space group C2, lies 16 meV per atom below the crystal."]}, "run_times": {"this_property": ["Our DFT code, r²SCAN+U single point with Bader charges (36 atoms, 96 k-points, spin-polarised): 2.7 min on 16 vCPUs (Intel Xeon)."]}}